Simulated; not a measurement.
{"formula": "Ca2SiB2O7", "space_group": "P-42_1m", "property": "point defect", "of": {"defect": "Ho on Ca's site"}, "method": {"name": "r²SCAN supercell at one k-point, searched from several starting structures in PBEsol, corrected for its size, and set against HSE06's band edges, with the 4f electrons of Ho held in the core, as many as Ho³⁺ has", "program": "VASP 6.6.1, with our DFT code for the band edges and the permittivity, and pydefect 0.10.1 for the correction", "known_error": "This sort of defect wasn't checked systematically, but donors' levels deeper than 0.1 eV were 0.4 eV from measured ones on average, and anion vacancies' 0.6 eV; any level at which the 4f shell of Ho gains or loses an electron is missing, and so is any charge that needs one; formation energies were 0.5 eV off for Schottky and Frenkel pairs, nearly all in halides, and a like calculation of neutral oxygen vacancies was 0.8 eV off."}, "notes": ["Charges from +1 to −3 were calculated, in a supercell of 96 atoms whose images lie 10.0 Å apart. There, at one mean-value k-point, away from Γ, VASP relaxed 20 defect structures with PBEsol, and then, with r²SCAN, the best at each charge that the defect held. A relaxation stops, often at its first step in the second functional, once it is predicted to gain under 4 meV more in the first or 8 meV in the second, and that gain is counted. One that runs out of steps may have up to 50 meV left. The size correction (after Kumagai and Oba) uses a static permittivity of 7.6 to 9.4 by axis.", "The 4f electrons of Ho are held in the core, so any band edge, level or trapping that they would bring is left out.", "This Ho has its usual valence at a charge of +1, so at −1 and −3 the last electrons may be trapped on the host's atoms beside it. Only the nearest neighbours are listed, so longer bonds may be left out. HSE06 often makes so wide a gap too narrow, by a few tenths of an eV or, in the widest, by over 2 eV, so levels may lie further from one edge or both than is given, and one just inside the true gap may be missed. The edges' error also passes into the formation energies of charged states, and of those with a shallow or localised carrier.", "The remaining notes are on the crystal's structure and ground state.", "The gap in r²SCAN is typically 20 to 30% too narrow, by our tests."], "caution": "Some of these results are doubtful; see the notes after them.", "structure": {"cell": {"a": 7.103, "c": 4.806}, "sites": [["Ca", "4e", 0.1604, 0.6604, 0.4895], ["Si", "2a", 0, 0, 0], ["B", "4e", 0.3671, 0.8671, 0.0381], ["O", "2c", 0, 0.5, 0.8413], ["O", "4e", 0.3559, 0.8559, 0.7513], ["O", "8f", 0.0788, 0.1763, 0.813]], "relaxed_in": "r²SCAN", "starting_structure": "a measured one from the Crystallography Open Database"}, "values": {"host_band_gap_eV": 7.72, "stable_charges": [1, -1], "further_charges_may_be_stable": true, "transition_levels": [{"charges": "+1/-1", "above_valence_band_eV": 6.26, "below_conduction_band_eV": 1.46}], "formation_energy_with_fermi_level_at_valence_band_top_eV": {"+1": -3.84, "-1": 8.69}, "formation_energy_with_fermi_level_in_mid_gap_eV": 0.02, "growth_for_these_energies": {"favours_the_defect": "most", "chemical_potentials_from_elements_at_0_K_eV": {"Ho": -3.9, "Ca": -2.91}, "in_equilibrium_with": ["solid CaSiO₃ from the Materials Project", "solid B₆O from the Materials Project", "solid HoBO₃ from the Materials Project", "solid CaSi₂B₂O₈ from the Materials Project"]}}, "ground_state": {"method": "r²SCAN", "program": "our DFT code", "energy_above_hull_meV_per_atom": 0, "magnetic_order": "none"}, "notes_on_the_results": {"notes": ["Aligned by the mean electrostatic potential, HSE06's valence-band top lies 0.83 eV below r²SCAN's, and its conduction-band bottom 0.28 eV above r²SCAN's, whose gap is 6.62 eV with the supercell's settings. Unless it is said below, a deep level stays put while those edges move, so its depth changes by that edge's shift.", "The level (+1/−1) takes more than one electron at once, but there the charge 0 lies 0.10 eV higher with its electron self-trapped (and its self-interaction taken out), so near that a negative U isn't shown.", "At a charge of +1, it has 8 O at 2.26 to 2.54 Å, where Ca had 8 O at 2.33 to 2.58 Å. At a charge of −1, it has 7 O at 2.25 to 2.57 Å, where Ca had 8 O at 2.33 to 2.58 Å (of which 1 O is now 2.84 Å away), and lies 0.3 Å off the site, and one O atom has moved 1.0 Å off its site. At a charge of −3, it has 7 O at 2.17 to 2.70 Å, where Ca had 8 O at 2.33 to 2.58 Å (of which 1 O is now 2.68 Å away), and lies 0.4 Å off the site, and one O atom has moved 1.1 Å towards the defect's site.", "The last two electrons at a charge of −3 were also put into the perfect crystal, with their distortion, and relaxed as the defect was. Their level there is 6.86 eV above the valence-band top. The defect's own level can't be set directly against that, since its size correction puts the whole charge at the guest. With the guest and the pair corrected as two point charges instead, the defect binds each electron 0.04 eV less deeply than the perfect crystal does. The crystal may also hold a deeper pair of another kind, which wasn't sought.", "At a charge of −3 the last two electrons are bound hardly more deeply, if at all, than a pair that the perfect crystal holds by itself. So they may well be the host's, and that charge isn't counted. Whether a charge more negative than −1 is stable isn't known, since that turns on an energy that this method can't give.", "These numbers aren't settled, and are only for information. Counted from the valence-band top, the runs put the level (−1/−3) at 6.67 eV.", "With the Fermi level at the valence-band top, the formation energy is 2.52 eV at a charge of 0. By these runs that charge is never stable.", "O₂ is taken as no richer than at 1000 K and 1 bar, and all else is at 0 K. With the Fermi level less than 3.84 eV above the valence-band top its energy is below zero, so it would form until it had pushed the Fermi level back.", "At one or more charges, the potentials at the distant atoms, on which the correction for the supercell's size is aligned, disagree among themselves. So that correction is unusually uncertain there, and the values that it's likeliest to spoil aren't given."]}, "run_times": {"this_property": ["Our DFT code, r²SCAN single point (24 atoms, 48 k-points): 16 s on 4 vCPUs (Intel Xeon).", "Our DFT code, HSE06 single point with band energies (24 atoms, 36 k-points, bands at 1 k-point): 24 s on 16 vCPUs (AMD EPYC).", "Our DFT code, r²SCAN single point with band energies (24 atoms, 108 k-points, bands at 4 k-points): 21 s on 4 vCPUs (Intel Xeon).", "Our DFT code, r²SCAN DFPT Γ-point phonons, permittivity and Born charges with their ground state (24 atoms, 48 k-points, further k-points of its own for the field's response): 52 s on 16 vCPUs (AMD EPYC).", "pydefect, finite-size charge corrections, 32 runs: 1 to 4 s each on 4 vCPUs, summing to 63 s.", "Its runs, timed or not, include those on the perfect crystal, and any on an element, but not those behind its hull of competing phases."]}}